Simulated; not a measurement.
{"formula": "K3Bi2(PO4)3", "space_group": "C2/c", "property": "band gap", "method": {"name": "HSE06, without phonons or spin–orbit coupling, but for the values that name the coupling", "program": "dft", "known_error": "In our tests on 56 compounds of Tl, Pb or Bi, HSE06 without spin–orbit coupling missed the measured gap by 0.5 eV on average, and was usually too wide."}, "notes": ["HSE06's band edges were sought on its k-mesh, at points where the ground state's bands lie at or near their edges, and where its own levels pointed to a narrower gap. So a place that symmetry doesn't fix is usually taken from those bands, and is only rough.", "The change that spin–orbit coupling makes to the gap is from HSE06 made self-consistent with it.", "HSE06's band edges weren't searched for again with the coupling, so its gap with that may really be narrower.", "In our tests on 16 gaps under 4 eV, HSE06 with the coupling was 0.2 eV narrower than measured on average, and it can be 1 eV narrower in an ionic crystal.", "Coordinates of k are in the reciprocal axes of the conventional cell."], "caution": "The crystal's structure or ground state is in some doubt; see the notes after the results.", "structure": {"cell": {"a": 13.73, "b": 13.402, "c": 6.809, "beta": 114.71}, "sites": [["K", "4a", 0, 0, 0], ["K", "4e", 0, 0.224, 0.25], ["K", "4e", 0, 0.4833, 0.25], ["Bi", "8f", 0.238, 0.3554, 0.1688], ["P", "4e", 0, 0.7433, 0.25], ["P", "8f", 0.2409, 0.3933, 0.6373], ["O", "8f", 0.0661, 0.3277, 0.9419], ["O", "8f", 0.0702, 0.1901, 0.679], ["O", "8f", 0.1568, 0.0664, 0.3716], ["O", "8f", 0.1733, 0.338, 0.4215], ["O", "8f", 0.1717, 0.4774, 0.6663], ["O", "8f", 0.2313, 0.1814, 0.1707]], "relaxed_in": "r²SCAN", "starting_structure": "a measured one from the Crystallography Open Database"}, "values": {"band_gap_eV": 5.33, "gap_type": "indirect, but nearly direct", "valence_top_at": "near k = (0.48, 0, −0.49)", "conduction_bottom_at": "near k = (0.48, 0, −0.59)", "least_direct_gap_eV": 5.35, "least_direct_gap_at": "near k = (0.53, 0, −0.57)", "band_gap_with_spin_orbit_eV": 4.53, "least_direct_gap_with_spin_orbit_eV": 4.54}, "ground_state": {"method": "r²SCAN", "program": "dft", "energy_above_hull_meV_per_atom": 0, "band_gap_eV": 4.5, "band_gap_with_spin_orbit_eV": 3.7, "magnetic_order": "none"}, "notes_on_the_results": {"notes": ["At their nearest, the two edges' k-points lie 0.10 Å⁻¹ apart.", "The remaining notes are on the crystal's structure and ground state.", "The ground state's band edges weren't searched for again with spin–orbit coupling, so its gap with that may be too wide."]}, "run_times": {"this_property": ["HSE06 single point with band energies, 2 runs (40 atoms, 12 k-points): 36 s (bands at 3 k-points) and 44 s (bands at 6 k-points) on 16 vCPUs (AMD EPYC).", "HSE06+SOC single point with band energies (40 atoms, 12 k-points, bands at 3 k-points): 3.5 min on 32 vCPUs (AMD EPYC).", "Together these used 2.2 vCPU-hours."]}}